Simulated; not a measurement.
{"formula": "Hf3Rh2Pd2", "space_group": "C2/m", "property": "optical response and colour of a metal", "method": {"name": "r²SCAN", "program": "dft", "known_error": "In our tests on 21 metals, its reflectance near 633 nm missed the measured one by 4 percentage points in the median, but by 19 to 28 in copper, TiN and AuAl₂, and in an earlier test by 38 in VN."}, "notes": ["The spectrum is that of independent particles, without local fields or spin–orbit coupling. The free electrons' damping isn't calculated, but taken as 0.1 eV. The transitions between bands are smeared by 0.1 eV, and their lifetimes, which would smooth peaks and dips, are left out.", "A reflectance is a flat surface's at normal incidence, and the colour is that of its mirror reflection in daylight. They and ε are means over polarisations. The film is free-standing and has that mean ε, and the sunlight is AM1.5G. The sphere is far smaller than the wavelength, and a value for a range is a mean over photon energy.", "The lowest plasmon is taken as the first energy at which ε₁ rises through zero with an ε₂ under 2, or under 5 if that zero is sharp. The strongest peak of energy loss can lie far higher. Over 8 eV ε₁ often grazes zero, so the plasmon can be many eV wide, and another zero could have counted. Its energy hasn't been tested against measurement."], "structure": {"cell": {"a": 8.741, "b": 4.091, "c": 6.94, "beta": 104.79}, "sites": [["Hf", "2a", 0, 0, 0], ["Hf", "4i", 0.3927, 0, 0.2889], ["Rh", "4i", 0.304, 0, 0.8756], ["Pd", "4i", 0.1319, 0, 0.4238]], "relaxed_in": "r²SCAN", "starting_structure": "a calculated one from the Alexandria database"}, "values": {"unscreened_plasma_energy_of_free_electrons_eV": 3.29, "least_unscreened_plasma_energy_over_polarisations_eV": 2.97, "polarisation_of_plasmon_and_onset": "in the direction in which the crystal conducts best", "lowest_plasmon_eV": 11.8, "interband_onset_eV": null, "reflectance_percent": {"450 nm": 46, "550 nm": 47, "633 nm": 48, "650 nm": 48}, "permittivity_at_633_nm": {"ε1": 6.3, "ε2": 18}, "interband_ε2": {"0.5 eV": 50, "0.75 eV": 41, "1 eV": 33, "1.25 eV": 29, "1.5 eV": 22, "2 eV": 18, "3 eV": 18, "5 eV": 14}, "colour_CIELAB": {"L*": 74, "a*": 1, "b*": 1, "C*": 1}, "sunlight_absorbed_by_an_opaque_piece_percent": 47, "daylight_through_a_10_nm_film_percent": 25, "width_of_hyperbolic_range_eV": 0.0, "absorption_of_a_small_sphere_in_water_um2_per_um3": {"400 to 700 nm": 12, "700 to 1350 nm": 5.4}, "mean_interband_ε2_from_800_to_2500_nm": 34}, "ground_state": {"method": "r²SCAN", "program": "dft", "energy_above_hull_meV_per_atom": 93, "magnetic_order": "none"}, "notes_on_the_results": {"notes": ["The free electrons' plasma energy is 3.29 eV (3.7 at 49° from a, 3.2 along b and 3.0 at 34° from c). The plasmon is given for light polarised in the direction in which the crystal conducts best. That polarisation's ε₁ first rises through zero at 1.74 eV, but with an ε₂ of 17 that is too damped to count as a plasmon. The lowest zero that is sharp, or has little loss, is the plasmon at 11.80 eV.", "For light polarised in the direction in which the crystal conducts best, the ε₂ of the transitions between bands is already over 1 at 0.3 eV, the lowest energy that is looked at, so no onset is given. A clear window, in which it stays under 1 just above the plasmon, is looked for only where the plasmon lies under 5 eV.", "At 633 nm, depending on the polarisation, the reflectance runs from 46 to 50%, a contrast of 4 points.", "The absorption of a small sphere of it in water has no strong, clear peak between 0.5 and 5 eV, but rises to 38 μm² per μm³ by 5 eV. The sphere's plasmon needs ε₁ near −3.5 and a small ε₂.", "From 0.48 eV to 1.76 eV, ε₁ is negative for one polarisation and positive for another, and that is the widest of several such stretches. But to count as hyperbolic it has to be larger in size than ε₂ in both, and no such range is 0.05 eV wide. Within that stretch it comes nearest at 0.91 eV, where ε is −9.8 + 36i nearly perpendicular to the bc plane and 9.7 + 36i at 4° from c."]}, "run_times": {"this_property": ["r²SCAN single point with independent-particle optics (7 atoms, 480 k-points, 240-point k-mesh for the optics, 146 bands, k·p interpolation between the k-points): 2.7 min on 4 vCPUs (AMD EPYC)."]}}